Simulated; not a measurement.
{"formula": "C2H6ClCuN7", "space_group": "P2_1/c", "property": "band gap", "method": {"name": "HSE06, without phonons or spin–orbit coupling", "program": "dft", "known_error": "In our tests on 44 magnetic insulators of 3d metals, HSE06 missed the measured gap, mostly an edge of absorption, by 0.7 eV on average, and was usually too wide."}, "notes": ["Whether the gap is direct is judged in the zone of the magnetic cell, which is twice as large as the crystal's primitive cell and folds its bands.", "Excitations within a partly filled d shell can absorb light far below this gap.", "The remaining notes are on the crystal's structure and ground state.", "r²SCAN makes azides too stable beside N₂. So an azide can seem stable though the real one would release energy by giving off N₂.", "r²SCAN+rVV10 can choose the wrong magnetic order, or give one to a crystal that really has none."], "structure": {"cell": {"a": 5.421, "b": 11.106, "c": 12.211, "beta": 107.19}, "sites": [["Cu", "4e", 0.2469, 0.0697, 0.0067], ["C", "4e", 0.2141, 0.1317, 0.5433], ["C", "4e", 0.4261, 0.1799, 0.4994], ["N", "4e", 0.1244, 0.5613, 0.5928], ["N", "4e", 0.1712, 0.5422, 0.6946], ["N", "4e", 0.2205, 0.5253, 0.7911], ["N", "4e", 0.2504, 0.6671, 0.2114], ["N", "4e", 0.3423, 0.2127, 0.9272], ["N", "4e", 0.3265, 0.6139, 0.2962], ["N", "4e", 0.3987, 0.5583, 0.3837], ["H", "4e", 0.0379, 0.1145, 0.4741], ["H", "4e", 0.1914, 0.235, 0.8577], ["H", "4e", 0.2763, 0.0513, 0.5951], ["H", "4e", 0.4035, 0.7026, 0.9304], ["H", "4e", 0.4899, 0.1855, 0.897], ["H", "4e", 0.4791, 0.1082, 0.4491], ["Cl", "4e", 0.1254, 0.2394, 0.6367]], "relaxed_in": "r²SCAN+rVV10", "starting_structure": "a measured one from the Crystallography Open Database"}, "values": {"band_gap_eV": 2.74, "gap_type": "direct", "least_direct_gap_eV": 2.74, "sizes_of_the_largest_moments_within_atomic_spheres_μB": {"Cu": 0.66}}, "ground_state": {"method": "r²SCAN+rVV10", "program": "dft", "energy_above_hull_meV_per_atom": 399, "band_gap_eV": 1.12, "magnetic_order": "antiferromagnetic"}, "notes_on_the_results": {"notes": ["The remaining notes are on the crystal's structure and ground state.", "Its volume ends 8% smaller than in the measured structure from which it began. The calculation leaves out thermal and zero-point expansion."]}, "run_times": {"this_property": ["HSE06 single point (136 atoms, 4 k-points, spin-polarised): 82 s on 32 vCPUs (AMD EPYC)."]}}